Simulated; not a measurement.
{"fragment": "Ir(MeCp)(cod)", "formula": "IrC14H19", "covered_by": "NH*, 9 in the cell, or 5.6 a nm²", "abbreviations": {"MeCp": "methylcyclopentadienyl, C6H7", "cod": "1,5-cyclooctadiene, C8H12"}, "face": "Ir(111)", "about": "Part of a network of reactions for the thermal atomic layer deposition of Ir on itself. The slab was cut from the crystal at rev-vdW-DF2's lattice (a = 3.859 Å), and is 11.1 Å thick, with its lowest 67% of atoms held. In rev-vdW-DF2's tests of this slab with Cl, CO and an adatom, a finer k-mesh than the energies' moved an energy of adsorption by up to 0.02 eV (1.0%), a wider cell (where the site was the same) by 0.05 eV (2.3%), and more held layers by 0.06 eV (2.9%), where the percentages are of those energies' mean size.", "method": "Plane-wave PAW DFT in our DFT code. rev-vdW-DF2 made the structures and vibrations, from starts that learned potentials proposed, and r²SCAN+rVV10, optB88-vdW and RPBE are single points on those structures. optB88-vdW is close kin to rev-vdW-DF2, so their agreement shows little. RPBE has no dispersion, so it binds large fragments too weakly, to the slab and to each other. A star marks what is adsorbed. Energies are electronic, with no zero-point energy unless they say so. PET-MAD ran with D3 dispersion. The slab is Ir150, with its lowest 100 atoms held, in a cell of 1.61 nm² by 32.5 Å, with a dipole correction. Its k-mesh is 2×2 shifted for structures and 3×3 shifted for energies, which are extrapolated from a Gaussian smearing of 0.2 eV. Each energy had a search for lower electronic states. rev-vdW-DF2's also tested for a magnet, and the other methods have spin only where it found one. In a bond or a structure the slab's atoms are marked (s) and the layer's (l), and z is from the slab's highest atom under the layer alone. Atoms count as bonded within 1.22 times the sum of their covalent radii plus 0.1 Å, and hollows of different stacking aren't told apart. Wavenumbers are with the slab held still, so by the reduced mass the stretch of a bond to one of its atoms is too low, by up to about half where that atom is much the lighter. The layer is held still too, so the stretch of a heavy atom's bond to one of its light atoms can be several times too low. The layer's copies are spectators, and whatever the equation names is added to them. Every structure has that same count, which stay whole on the slab but are arranged anew, and its energy is taken against the layer alone, as its own search arranged it, which needn't be the lowest way. What is added can squeeze the spectators into the rest of a small cell, which can cost more than on a wide face at this coverage. Only a metal atom that is added, bare or in a complex, may bond to spectators, and not if one of its ligands is their like. Any other bond to one counts as another species, and so as another step. Whether such a layer would form, or last at a process's temperature, isn't tested here.", "the_layer_alone_in_rev-vdW-DF2": {"copies_by_their_bonds": {"N to 3 Ir": 9}}, "known_errors": ["Against 9 binding energies of H, O and small molecules on Ru, Rh and Ir, derived from measurements, the mean absolute error was 0.33 eV (29% of the mean size) in rev-vdW-DF2, 0.49 (43%) in r²SCAN+rVV10, 0.33 (29%) in optB88-vdW and 0.29 (25%) in RPBE. In rev-vdW-DF2, all of them were too strong. RPBE's error is mostly that of NH₃ and two alkanes, which it binds too weakly or not at all. In rev-vdW-DF2, 7 differences between them of over 0.2 eV (0.61 on average) were 25% off, and 100% had the right sign. So rev-vdW-DF2 missed our pass mark (0.2 eV and 25%, with differences under 50% off and 85% right in sign). Trends between faces are barely tested. No measured case had a halogen, a precursor or a large ligand, or was on Mo or a compound.", "In all 26 whole reactions that were checked against tabulated enthalpies (of metal halides, carbonyls and RuO₄), all four methods put the way from the gaseous precursor to the film too far uphill, by a mean 1.6 to 1.9 eV a molecule (47% to 57% of the mean size). Their spread doesn't show this error, and how it's shared among the steps is unknown.", "That check is of clean faces. Among spectators only two values were checked, water's binding among O on Ru and CO's barrier to burning among O on Rh (with 0.44 of a layer, against the measured 0.5), and the mean absolute error was 0.18 eV (20% of the mean size) in rev-vdW-DF2, 0.33 (37%) in r²SCAN+rVV10, 0.18 (21%) in optB88-vdW and 0.27 (30%) in RPBE. These are too few for a pass.", "A lower arrangement may exist. A fragment that is no step's reactant has seldom had such a start.", "Of 161 random states and tops on covered faces, a search twice as long from another seed found one lower by over 0.1 eV for 29 (18%), by 1.12 eV at most, and only a higher one for 25. It found one for 1 of the 2 that had none.", "In 14 random cases with no spin in the narrower cells, VASP's r²SCAN+rVV10 gave the saddles' heights over their two ends within 0.008 eV of this program's on average (1.0% of their mean size), and 0.04 eV at worst."], "search": "The learned potential PET-MAD relaxed 56 starts, and then 32 changes to the lowest. The starts brought the free molecule down onto the layer or into a hole in it, or took its poses from the clean face, so a lower form may lie behind a barrier. Another learned potential relaxed the lowest again. DFT relaxed 3 of the proposed structures.", "reaction": "Ir(MeCp)(cod)(g) → Ir(MeCp)(cod)*", "its_energy_eV": {"covered": {"rev-vdW-DF2": -1.08, "r²SCAN+rVV10": -1.34, "optB88-vdW": -1.3, "RPBE": 0.35, "range": "1.69 eV, 166% of their mean size (0.26 eV without RPBE)", "signs": "differ, but only by RPBE's"}, "clean": {"rev-vdW-DF2": -1.29, "r²SCAN+rVV10": -1.65, "optB88-vdW": -1.37, "RPBE": 0.44}}, "rise_from_the_clean_face_eV": {"rev-vdW-DF2": 0.21, "r²SCAN+rVV10": 0.31, "optB88-vdW": 0.06, "RPBE": -0.09, "range": "0.40 eV, 239% of their mean size (0.25 eV without RPBE)", "signs": "differ, but only by RPBE's"}, "in_rev-vdW-DF2": {"bonded": "no bond to the slab", "bonded_on_the_clean_face": "C to 1 Ir", "bonds_to_the_slab_Å": "none, and the nearest contact is 2.67 Å", "own_bonds_Å": {"Ir1–C6": 2.27, "C2–C6": 1.5, "Ir1–C7": 2.26, "C6–C7": 1.44, "Ir1–C9": 2.22, "C7–C9": 1.44, "Ir1–C11": 2.28, "C9–C11": 1.44, "Ir1–C13": 2.3, "C6–C13": 1.44, "C11–C13": 1.42, "Ir1–C15": 2.14, "Ir1–C17": 2.12, "C15–C17": 1.44, "C17–C19": 1.52, "C19–C22": 1.54, "Ir1–C25": 2.12, "C22–C25": 1.53, "Ir1–C27": 2.12, "C25–C27": 1.44, "C27–C29": 1.52, "C15–C32": 1.53, "C29–C32": 1.54}, "bader_charge_e": -0.02, "bader_charges_e": {"Ir1": 0.51, "C2": 0.04, "C6": -0.09, "C7": -0.13, "C9": -0.13, "C11": -0.09, "C13": -0.1, "C15": -0.11, "C17": -0.09, "C19": 0.06, "C22": 0.05, "C25": -0.1, "C27": -0.09, "C29": 0.04, "C32": 0.03}, "work_function_eV": {"the_layer_alone": 3.59, "with_it": 3.55}, "wavenumbers_cm-1": "24 31 36 41 46 64 73 110 123 173 177 197 200 255 270 294 304 323 345 355 395 415 490 505 529 576 587 607 618 686 697 780 782 804 815 823 826 837 860 870 887 890 901 912 957 963 977 994 995 1005 1013 1015 1022 1039 1060 1075 1143 1152 1162 1186 1216 1219 1223 1225 1278 1281 1306 1312 1325 1336 1338 1342 1365 1384 1391 1409 1427 1431 1434 1438 1445 1457 1461 2860 2886 2904 2922 2924 2938 2946 2949 2970 2976 2976 2983 2991 3005 3009 3055 3110 3129 3147", "to_the_nearest_spectators_Å": ["H33–H(l) 2.45", "H3–H(l) 2.61", "Ir1–H(l) 2.62"], "structure_Å": "Ir1 0.00 0.00 4.71; C2 -1.82 -2.80 4.28; H3 -1.44 -3.05 3.28; H4 -2.84 -3.21 4.37; H5 -1.20 -3.31 5.03; C6 -1.83 -1.32 4.48; C7 -1.84 -0.34 3.43; H8 -1.82 -0.56 2.36; C9 -1.89 0.96 4.04; H10 -1.91 1.91 3.51; C11 -2.01 0.78 5.47; H12 -2.08 1.57 6.22; C13 -1.96 -0.61 5.74; H14 -1.99 -1.08 6.72; C15 1.56 1.20 3.89; H16 1.19 1.85 3.08; C17 1.25 1.62 5.23; H18 0.67 2.55 5.33; C19 2.14 1.33 6.43; H20 3.04 1.98 6.42; H21 1.57 1.61 7.33; C22 2.52 -0.15 6.51; H23 3.49 -0.34 6.02; H24 2.66 -0.45 7.57; C25 1.44 -1.03 5.88; H26 0.94 -1.71 6.58; C27 1.52 -1.47 4.51; H28 1.09 -2.45 4.28; C29 2.66 -1.07 3.59; H30 3.60 -1.58 3.89; H31 2.43 -1.43 2.57; C32 2.85 0.45 3.54; H33 3.16 0.73 2.52; H34 3.66 0.78 4.21; H(l) 3.10 3.16 2.15; H(l) 0.24 -4.67 2.12; H(l) 0.32 0.03 2.11"}, "notes": ["Ir(MeCp)(cod)* is bound differently on the clean face (C to 1 Ir), so the two faces' values are of unlike states."], "run_times": ["a search for a fragment's layers with the learned potential PET-MAD (200 atoms): 5,851 s on 16 vCPUs (AMD EPYC).", "anneals by molecular dynamics, and relaxations with a learned potential, and not DFT (168 atoms): 184 s on one shared H100.", "relaxations with a learned potential, and not DFT, 2 runs (168 to 202 atoms): 2 to 4 s each on one shared H100.", "rev-vdW-DF2 relaxation of a slab in our DFT code, 7 runs (168 to 202 atoms): 226 to 2,499 s each on 16 vCPUs (AMD EPYC).", "a run of our DFT code that needed more memory, 2 runs (168 atoms): 299 to 315 s each on 16 vCPUs (AMD EPYC).", "rev-vdW-DF2 single point on a slab in our DFT code, with a search for lower electronic states, 3 runs (168 to 202 atoms): 1,034 to 1,364 s each on 32 vCPUs (AMD EPYC).", "a search for a fragment's poses with the learned potential PET-MAD (184 atoms): 1,918 s on 16 vCPUs (AMD EPYC).", "a search for a fragment's poses among spectators with the learned potential PET-MAD (202 atoms): 814 s on 16 vCPUs (AMD EPYC).", "r²SCAN+rVV10 single point on a slab in our DFT code, with a search for lower electronic states (168 atoms): 865 s on 16 vCPUs (AMD EPYC).", "optB88-vdW single point on a slab in our DFT code, with a search for lower electronic states (168 atoms): 313 s on 16 vCPUs (AMD EPYC).", "RPBE single point on a slab in our DFT code, with a search for lower electronic states (168 atoms): 285 s on 16 vCPUs (AMD EPYC).", "rev-vdW-DF2 single point on a slab in our DFT code, with a search for lower electronic states (168 atoms): 105 s on 16 vCPUs (AMD EPYC).", "rev-vdW-DF2 force constants of an adsorbate by finite differences in our DFT code, 6 runs (202 atoms): 2,499 to 3,959 s each on 16 vCPUs (AMD EPYC).", "r²SCAN+rVV10 single point on a slab in our DFT code, with a search for lower electronic states (202 atoms): 616 s on 32 vCPUs (AMD EPYC).", "optB88-vdW single point on a slab in our DFT code, with a search for lower electronic states (202 atoms): 205 s on 32 vCPUs (AMD EPYC).", "RPBE single point on a slab in our DFT code, with a search for lower electronic states (202 atoms): 226 s on 32 vCPUs (AMD EPYC)."]}